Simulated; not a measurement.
{"formula": "Rb3NaPa3Se8", "space_group": "R-3m", "property": "electric field gradients and quadrupole couplings", "method": {"name": "r²SCAN+rVV10", "program": "dft", "known_error": "In our tests on 74 crystals, none a known magnet or with a U, 83 quadrupole couplings lay typically 10% from the measured ones, but small ones can be far off, and in four salts with nearly degenerate d orbitals Fe's Mössbauer splittings were mostly 1.6 to 3 times too large."}, "notes": ["The gradients are for atoms at rest. Vzz is the tensor's principal value of largest size. A coupling is the size of eQVzz/h, for the isotope's tabulated quadrupole moment Q (Stone, IAEA, INDC(NDS)-0833, 2021). A site's number counts its element's sites in the structure's order.", "Spin–orbit coupling is left out, which can move the gradients at and beside Pa. In our tests it moved some heavy elements' by next to nothing, and Bi's in Bi₂Se₃ by over half.", "The gradients are those of the magnetic state, whose order, uneven filling of the orbitals or slight distortion can give a site a gradient or an asymmetry that the structure's symmetry forbids. Where it makes a site's atoms differ, the largest is given. An NQR line leaves out the hyperfine field of that order, which would split it.", "The remaining notes are on the crystal's structure and ground state.", "Few compounds of Pa have been made, so a missing competing phase is likelier than usual.", "A partly filled 5f shell has several states in r²SCAN, and a calculation can end in one that is up to 0.1 eV per atom above the lowest, with another gap and another ranking of the magnetic orders.", "r²SCAN puts the filled 5f levels of protactinium too high and the empty ones too low, so the real gap may be much wider than r²SCAN's.", "The ground state's two gaps alone don't show whether spin–orbit coupling has inverted the bands.", "With spin–orbit coupling a gap in r²SCAN+rVV10 is usually too narrow, unless the bands are inverted, so it needn't be nearer the real one than the gap without.", "r²SCAN+rVV10 can choose the wrong magnetic order, or give one to a crystal that really has none."], "caution": "Some of these results are doubtful; see the notes after them.", "values": {"sites": {"Rb": {"Vzz_1e21_V_per_m2": -4.05, "asymmetry": 0.89, "isotope": "87Rb", "quadrupole_coupling_size_MHz": 13.1, "highest_NQR_line_MHz": 7.35}, "Na": {"Vzz_1e21_V_per_m2": 0.3, "asymmetry": 0.0, "Vzz_axis": "along c", "isotope": "23Na", "quadrupole_coupling_size_MHz": 0.76, "highest_NQR_line_MHz": 0.38}, "Pa": {"Vzz_1e21_V_per_m2": null}, "Se1": {"Vzz_1e21_V_per_m2": -0.28, "asymmetry": 0.0}, "Se2": {"Vzz_1e21_V_per_m2": -3.02, "asymmetry": 0.6}}}, "structure": {"cell": {"a": 8.512, "c": 23.672}, "sites": [["Rb", "9d", 0.5, 0, 0.5], ["Na", "3a", 0, 0, 0], ["Pa", "9e", 0.5, 0, 0], ["Se", "6c", 0, 0, 0.2657], ["Se", "18h", 0.1572, 0.8428, 0.6014]], "relaxed_in": "r²SCAN+rVV10", "starting_structure": "a calculated one from the Alexandria database"}, "ground_state": {"method": "r²SCAN+rVV10", "program": "dft", "energy_above_hull_meV_per_atom": 48, "magnetic_order": "ferromagnetic", "kind_of_order_is_decided_in_this_method": false}, "notes_on_the_results": {"notes": ["In 10²¹ V/m², Vzz comes out as +20.4 (asymmetry 0.08) at Pa. That isn't given as a value, since the f shell may be partly filled, and this calculation can't be relied on for which of its orbitals are filled.", "Where the asymmetry is near 1, Vzz's sign and axis say little.", "The remaining notes are on the crystal's structure and ground state.", "The ground state's moments on protactinium are the spins alone, without the orbital moments that spin–orbit coupling brings. The real moments on protactinium, and their order, may be quite different, or they may vanish.", "The magnetic order is undecided, since the lowest states are too close to rank with confidence."]}, "run_times": {"this_property": ["r²SCAN+rVV10 single point with electric field gradients (15 atoms, 98 k-points, spin-polarised): 2.5 min on 16 vCPUs (AMD EPYC)."]}}